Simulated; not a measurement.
{"formula": "KF·2H2O", "space_group": "Pmc2_1", "property": "point defect", "of": {"defect": "Sr on K's site"}, "method": {"name": "r²SCAN+rVV10 supercell at one k-point, searched from several starting structures in PBEsol, corrected for its size, and set against HSE06's band edges", "program": "VASP 6.6.1, with our DFT code for the band edges and the permittivity, and pydefect 0.10.1 for the correction"}, "notes": ["Charges from +1 to −1 were calculated, in a supercell of 64 atoms whose images lie 9.6 Å apart. There, at one mean-value k-point, away from Γ, VASP relaxed eleven defect structures with PBEsol, and then, with r²SCAN+rVV10, the best at each charge that the defect held. A relaxation stops, often at its first step in the second functional, once it is predicted to gain under 4 meV more in the first or 8 meV in the second, and that gain is counted. One that runs out of steps may have up to 50 meV left. The size correction (after Kumagai and Oba) uses a static permittivity of 3.7 to 4.6 by axis.", "This Sr has its usual valence at a charge of +1, so at −1 the last electrons may be trapped on the host's atoms beside it. Only the nearest neighbours are listed, so longer bonds may be left out. HSE06 often makes so wide a gap too narrow, by a few tenths of an eV or, in the widest, by over 2 eV, so levels may lie further from one edge or both than is given, and one just inside the true gap may be missed. The edges' error also passes into the formation energies of charged states, and of those with a shallow or localised carrier.", "The remaining notes are on the crystal's structure and ground state.", "The gap in r²SCAN+rVV10 is typically 20 to 30% too narrow, by our tests."], "values": {"host_band_gap_eV": 7.27, "stable_charges": [1, -1], "transition_levels": [{"charges": "+1/-1", "above_valence_band_eV": 5.86, "below_conduction_band_eV": 1.42}], "formation_energy_with_fermi_level_at_valence_band_top_eV": {"+1": -3.14, "-1": 8.58}, "formation_energy_with_fermi_level_in_mid_gap_eV": 0.5, "growth_for_these_energies": {"favours_the_defect": "most", "chemical_potentials_from_elements_at_0_K_eV": {"Sr": -5.56, "K": -2.31}, "in_equilibrium_with": ["H₂ gas at 1000 K and 1 bar", "solid SrF₂ from the Materials Project", "solid KOH·4H₂O from the Materials Project", "solid KOH·2H₂O from the Materials Project"]}}, "structure": {"cell": {"a": 4.054, "b": 5.099, "c": 8.654}, "sites": [["K", "2a", 0, 0.1093, 0], ["O", "2a", 0, 0.3009, 0.2903], ["O", "2b", 0.5, 0.2068, 0.6048], ["H", "2b", 0.5, 0.2739, 0.7106], ["H", "2b", 0.5, 0.3621, 0.5386], ["H", "4c", 0.1906, 0.4054, 0.3228], ["F", "2b", 0.5, 0.4028, 0.893]], "relaxed_in": "r²SCAN+rVV10", "starting_structure": "a calculated one from the Materials Project"}, "ground_state": {"method": "r²SCAN+rVV10", "program": "our DFT code", "energy_above_hull_meV_per_atom": 0, "magnetic_order": "none"}, "notes_on_the_results": {"notes": ["Aligned by the mean electrostatic potential, HSE06's valence-band top lies 0.94 eV below r²SCAN+rVV10's, and its conduction-band bottom 0.50 eV above r²SCAN+rVV10's, whose gap is 5.83 eV with the supercell's settings. Unless it is said below, a deep level stays put while those edges move, so its depth changes by that edge's shift.", "The level (+1/−1) takes more than one electron at once (negative U), and there the charge 0 lies 1.34 eV higher.", "At a charge of +1, it has 2 F at 2.48 Å, 4 O at 2.54 to 2.57 Å and 8 H at 3.02 to 3.17 Å, where K had 2 F at 2.68 Å, 4 O at 2.70 to 2.77 Å and 8 H at 3.01 to 3.27 Å. At a charge of −1, it has 4 O at 2.35 to 2.72 Å, 7 H at 2.43 to 3.26 Å and 2 F at 2.44 to 2.49 Å, where K had 2 F at 2.68 Å, 4 O at 2.70 to 2.77 Å and 8 H at 3.01 to 3.27 Å (of which 1 H is now 3.33 Å away), and one H atom has moved 2.9 Å off its site.", "At a charge of −1 the extra electrons spread widely from each of the search's usual starting structures that settled in PBEsol, whose conduction band lies too low. So four distorted starting structures were relaxed again at a k-point where that band lies 0.97 eV higher. The lowest structure that kept those electrons localised was relaxed in r²SCAN+rVV10 at the usual k-point, and kept them there too.", "With the Fermi level at the valence-band top, the formation energy is 4.06 eV at a charge of 0. By these runs that charge is never stable.", "F₂, H₂ and O₂ are taken as no richer than at 1000 K and 1 bar, and all else is at 0 K. With the Fermi level less than 3.14 eV above the valence-band top its energy is below zero, so it would form until it had pushed the Fermi level back."], "on_the_method": {"known_error": "Twenty donors' levels were 0.15 eV from measured ones on average, but the seven deeper than 0.1 eV were 0.4 off and the worst 1.4; formation energies were 0.5 eV off for Schottky and Frenkel pairs, nearly all in halides, and a like calculation of neutral oxygen vacancies was 0.8 eV off."}}, "run_times": {"this_property": ["Our DFT code, r²SCAN single point, 2 runs (16 atoms): 8 s (48 k-points) and 15 s (210 k-points) on 4 vCPUs (AMD EPYC).", "Our DFT code, r²SCAN single point with band energies (16 atoms, 48 k-points, bands at 85 k-points): 7 s on 16 vCPUs (AMD EPYC).", "Our DFT code, r²SCAN single point with band energies, 2 runs (16 atoms, 48 k-points): 8 s (bands at 8 k-points) and 10 s (bands at 16 k-points) on 4 vCPUs (AMD EPYC).", "Our DFT code, HSE06 single point (16 atoms, 32 k-points): 20 s on 16 vCPUs (Intel Xeon).", "Our DFT code, r²SCAN single point with band energies (16 atoms, 108 k-points, bands at 4 k-points): 14 s on 4 vCPUs (Intel Xeon).", "Our DFT code, r²SCAN DFPT Γ-point phonons, permittivity and Born charges with their ground state (16 atoms, 48 k-points, further k-points of its own for the field's response): 39 s on 4 vCPUs (AMD EPYC 9R45).", "pydefect, finite-size charge corrections, 11 runs: 2 to 3 s each on 4 vCPUs (AMD EPYC), summing to 24 s.", "Its runs, timed or not, include those on the perfect crystal, and any on an element, but not those behind its hull of competing phases."]}}